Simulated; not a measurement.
{"formula": "Fe3CuSb8", "space_group": "P2/m", "property": "relaxed structure and formation energy", "method": {"name": "r²SCAN", "program": "dft", "known_error": "On magnetic metals in our tests, it missed measured formation enthalpies by 0.08 eV per atom and volumes by 2% on average. Its competing phases and elements may have used any of our builds. Put on one zero, their energies agreed within 0.13 meV per atom in nine of ten, but about one magnetic run in fifty ended in another state."}, "notes": ["A learned potential took the relaxation's first steps, and DFT finished it. No distortion of lower symmetry was looked for, except any that an order of spins or orbitals brings, so the crystal may be unstable against one.", "The values with spin–orbit coupling rest on a further run, with no atom moved and the spins started along c. All the others leave it out.", "The hull is built from a list of measured and predicted phases of these elements, in the same method. Most of those were relaxed by a learned potential and then loosely by DFT, which in a few left the potential's cell as it was.", "In our tests the cohesive energies of 22 transition metals missed by 0.4 eV per atom on average, and a compound carries its elements' errors in proportion.", "The states at the Fermi level are averaged over about 0.1 eV.", "A label such as Fe1 counts that element's sites, in the structure's order.", "The formation energy is relative to ferromagnetic bcc Fe, fcc Cu and rhombohedral Sb.", "Our list of phases has no other structure of this formula, so none was compared.", "r²SCAN puts the magnetic metals Cr, Fe and Co too low in energy beside many of their compounds, so one that has been made can seem unstable, most of all where that element is among its competing phases. In our tests, the formation energies of CoSb, Co₂P, Zr₂Co, HfCo₂, FeGe, FeSi and Cr₃Si lay about 0.1 to 0.2 eV per atom above measured ones, but those of Pt's alloys with Cr or Fe (CrPt₃, FePt, FePt₃ and Fe₃Pt) lay about as far below.", "r²SCAN can give a metal moments that are too large, or that the real one lacks, and can choose the wrong order."], "values": {"formation_energy_eV_per_atom": 0.081, "energy_above_hull_meV_per_atom": 81, "cohesive_energy_eV_per_atom": 3.11, "band_gap_eV": 0.0, "states_at_fermi_level_per_eV_per_atom": 0.35, "unenhanced_sommerfeld_coefficient_mJ_per_K2_per_mol_of_atoms": 0.83, "density_g_per_cm3": 7.8, "volume_Å3_per_atom": 21.39, "magnetic_order": "antiferromagnetic", "kind_of_order_is_decided_in_this_method": true, "net_moment_μB_per_formula_unit": 0.0, "formation_energy_with_spin_orbit_eV_per_atom": 0.082, "band_gap_with_spin_orbit_eV": 0.0, "states_at_fermi_level_with_spin_orbit_per_eV_per_atom": 0.36, "dimensions_of_bonding": 3, "is_polar": false, "nearest_neighbours_Å": {"Fe–Sb": 2.53, "Cu–Sb": 2.67}, "neighbours": {"Fe1": "6 Sb (4 at 2.61 and 2 at 2.62 Å) [octahedron, angles 83 to 97°]", "Fe2": "6 Sb (1 at 2.53, 3 at 2.57 and 2 at 2.59 Å) [octahedron, angles 84 to 96°]", "Cu": "6 Sb (2 at 2.67 and 4 at 2.68 Å) [octahedron, angles 80 to 100°]", "Sb1": "2 Fe at 2.57 Å, 1 Cu at 2.67 Å and 1 Sb at 2.90 Å", "Sb2 and Sb3": "3 Fe at 2.57 to 2.62 Å and 1 Sb at 2.90 to 2.93 Å", "Sb4": "1 Fe at 2.53 Å, 2 Cu at 2.68 Å and 1 Sb at 2.85 Å"}, "shortest_distances_of_other_pairs_Å": {"Fe–Fe": 3.45, "Cu–Cu": 3.45}, "lowest_mixture_of_other_formulas": [{"formula": "Sb", "share_of_atoms": 0.667}, {"formula": "Fe", "share_of_atoms": 0.25}, {"formula": "Cu", "share_of_atoms": 0.083}], "energy_above_that_mixture_meV_per_atom": 81}, "structure": {"cell": {"a": 5.698, "b": 3.45, "c": 13.054, "beta": 90.04}, "sites": [["Fe", "1a", 0, 0, 0], ["Fe", "2n", 0.4973, 0.5, 0.7501], ["Cu", "1c", 0, 0, 0.5], ["Sb", "2m", 0.1974, 0, 0.6855], ["Sb", "2m", 0.2058, 0, 0.1792], ["Sb", "2n", 0.3028, 0.5, 0.928], ["Sb", "2n", 0.3161, 0.5, 0.4257]], "relaxed_in": "r²SCAN", "before_relaxation": {"source": "a calculated one, made by putting other elements into a structure from the Materials Project or the Crystallography Open Database and relaxing it with the learned potential PET-OMat", "space_group": "P2/m", "cell": {"a": 5.778, "b": 3.362, "c": 13.042, "beta": 90.35}, "sites": [["Fe", "1a", 0, 0, 0], ["Fe", "2n", 0.4981, 0.5, 0.7519], ["Cu", "1c", 0, 0, 0.5], ["Sb", "2m", 0.1965, 0, 0.6882], ["Sb", "2m", 0.2057, 0, 0.1733], ["Sb", "2n", 0.2985, 0.5, 0.9291], ["Sb", "2n", 0.319, 0.5, 0.4232]]}}, "run_times": {"relaxation_and_ground_state": ["The learned potential PET-OMat, first guess at the structure, which DFT may not use (12 atoms): 8 s on 4 vCPUs (Intel Xeon).", "r²SCAN single point, 2 runs (12 atoms): 12 s (120 k-points, light settings) and 21 s (40 k-points, spin-polarised) on 4 vCPUs (AMD EPYC).", "r²SCAN single point, 29 runs (spin-polarised): from 11 s (12 atoms, 120 k-points, light settings) to 63 s (24 atoms, 180 k-points) on 16 vCPUs (AMD EPYC), summing to 14 min.", "r²SCAN relaxation, 6 runs (spin-polarised): from 29 s (12 atoms, 160 k-points, 5 steps) to 5.1 min (24 atoms, 64 k-points, 16 steps) on 16 vCPUs (AMD EPYC), summing to 9.8 min.", "r²SCAN single point with band energies (24 atoms, 180 k-points, bands at 144 k-points, spin-polarised): 2.1 min on 16 vCPUs (AMD EPYC).", "r²SCAN single point with density of states (24 atoms, 42 k-points, 336-point k-mesh for the density of states, spin-polarised): 70 s on 16 vCPUs (AMD EPYC).", "r²SCAN+SOC single point with density of states (24 atoms, 42 k-points, 336-point k-mesh for the density of states): 3.2 min on 16 vCPUs (AMD EPYC).", "Together these used 8.3 vCPU-hours."]}}